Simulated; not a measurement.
{"formula": "La2Pt3AuAs4", "space_group": "P-4m2", "property": "Bader charges", "method": {"name": "r²SCAN, with Bader's analysis of the density", "program": "our DFT code", "known_error": "In our tests on over 100 crystals, our DFT code's and VASP's mean charges of an element differed by 0.01 e in the median, and by about 0.3 e at most, in perchlorates, where our DFT code's match a calculation with all the electrons."}, "notes": ["Sites are numbered by element in the order of the structure's list, and are given only where an element's atoms differ by 0.05 e or more.", "A Bader charge is not an oxidation state: in a salt it's usually smaller, and in an alloy it also counts how the atoms share the space.", "Our own script averages the atoms' charges, and gives any maximum of the density on a bond between two like atoms of a non-metal or metalloid to those atoms.", "Electrons between the atoms, as in an electride, count as an atom's unless the density has a maximum there.", "The values leave out spin–orbit coupling."], "values": {"mean_charges_e": {"La": 1.69, "Pt": -0.78, "Au": -0.48, "As": -0.13}, "charges_of_unlike_sites_e": {"Pt1": -0.73, "Pt2": -0.81, "As1": -0.09, "As2": -0.08, "As3": -0.18}, "mean_basin_volumes_Å3": {"La": 21.5, "Pt": 21.8, "Au": 21.3, "As": 18.1}}, "structure": {"cell": {"a": 4.551, "c": 9.765}, "sites": [["La", "2g", 0, 0.5, 0.2517], ["Pt", "1a", 0, 0, 0], ["Pt", "2g", 0, 0.5, 0.6118], ["Au", "1b", 0.5, 0.5, 0], ["As", "1c", 0.5, 0.5, 0.5], ["As", "1d", 0, 0, 0.5], ["As", "2g", 0, 0.5, 0.8657]], "relaxed_in": "r²SCAN", "starting_structure": "a calculated one from the Alexandria database"}, "ground_state": {"method": "r²SCAN", "program": "our DFT code", "energy_above_hull_meV_per_atom": 109, "magnetic_order": "none"}, "run_times": {"this_property": ["Our DFT code, r²SCAN single point with Bader charges (10 atoms, 432 k-points): 53 s on 4 vCPUs (Intel Xeon)."]}}